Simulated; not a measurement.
{"material": "amorphous SiO₂/largely crystalline HfO₂ with an oxide layer of 75% Ti and 25% Ho", "family": "dipole layers between amorphous silica and largely crystalline hafnia", "design": {"dopant": "Ho", "codopant": "Ti", "share": 75}, "added_cations_1e14_per_cm2": {"Ho": 1.81, "Ti": 5.44}, "method": "Learned potentials made this structure. NEP89 quenched the two films, and PET-MAD relaxed them, and then, with every mass set to 25 u, melted the middle of the stack at 5000 K, held it at 3200 K for 4.5 ps, cooled it to 1400 K in 9 ps and then to 100 K, and relaxed it. r²SCAN in our DFT code at 500 eV (PAW, Γ point, dipole correction) then relaxed it for up to 12 steps, towards 0.12 eV/Å. Atoms tagged 0 stayed where the potentials put them, and those tagged 2 moved as one body. The undoped stacks' and crystalline oxides' values were calculated beforehand in our DFT code, with the same PAW files. A threshold shift is the vacuum step of a blank, which is the same stack with a layer of HfO₂, less this stack's. The learned potential is poor for open 4f shells, so it melted Y in place of Ho, and only the DFT relaxation tells the two apart. There Ho is trivalent, with its 4f electrons held in the core, so their levels are left out of the gap.", "check_against_measurements": "This method missed its check: for six elements, differences between mean shifts were 0.32 V off, where 0.25 was allowed and predicting no change gives 0.44. That supports a large change's direction, and not its size. The other quantities are unchecked. No measured shift was compared for Ho. Measured with Ti alone, in other stacks: about +0.25 V for 1 nm of its oxide (Maeng et al., Applied Physics Letters 96, 082905, 2010).", "limits": "There is no silicon channel, gate metal or fixed charge, and the layer was put at the interface by hand. The potentials have no explicit long-range electrostatics. PET-MAD's energies favour large dipoles more than r²SCAN's do, so it probably exaggerates differences between layers. The slab's free faces can set its gap. The melt's height is fixed by an assumed volume for each oxide, which the added thickness mostly repeats.", "note": "This is one small glass. Its step scatters from glass to glass by 0.6 to 1.2 V, depending on the layer, so only the mean of many is a prediction. A state's shares are as our DFT code divides it among the atoms, and another division would give other shares.", "caution": "Some of these results are doubtful; see the notes after them.", "zero_of_the_shifts": "The blank only adds HfO₂ to HfO₂, which should shift nothing, yet its vacuum step lies 0.26 ± 0.05 V from that of the stack with no layer, for an unknown cause. So the zero of these shifts is unsure by about that much, and those from the blank were mostly more negative than the measured ones. This layer's mean shift is negative from the blank and positive from the stack with no layer, so the calculation doesn't show which way it moves a threshold.", "threshold_shift_of_all_cells_V": {"mean": -0.212, "standard_error": 0.063, "cells": 127, "mean_from_the_stack_with_no_layer": 0.057}, "r2SCAN": {"vacuum_step_hafnia_less_silica_eV": -1.557, "slab_gap_eV": 3.055, "highest_filled_state_shares": {"Si": 0.0, "O": 0.95, "Hf": 0.05, "Ti": 0.0, "Ho": 0.0}, "lowest_empty_state_shares": {"Si": 0.0, "O": 0.21, "Hf": 0.04, "Ti": 0.75, "Ho": 0.0}, "threshold_shift_V": 0.706, "largest_force_left_eV_per_angstrom": 0.062, "dopants": {"Ho": {"effective_coordination_number": 4.45, "oxygen_bond_angstrom": 2.226, "share_of_its_oxygens_on_Si": 0.25, "share_of_its_oxygens_on_Hf": 0.75}, "Ti": {"effective_coordination_number": 4.46, "oxygen_bond_angstrom": 1.868, "share_of_its_oxygens_on_Si": 0.23, "share_of_its_oxygens_on_Hf": 0.55}}, "Si_O_Si_bridges": 44, "oxygens_on_one_Si": 8, "O_O_bonds": 0}, "structure_from_the_learned_potentials": {"cell_angstrom": [10.5, 10.5, 29.0], "elements": "Si O Si O O O O O O Si O O O O Si Si O Si O Si O O O O Si O Si Si O O Si O O Si Si Si O O O Si O Si O O O Si Si Si Si O O O O O O O O O O O Si Si O O Si O O Si O O O O O O O Hf Hf O O Hf O O O Hf O O Hf O Hf O O Hf O Hf O O Hf Hf O O Hf O O Hf O O O O Hf Hf Hf O O O O O Hf O Hf O O O O O O O O Hf Hf O O O Hf Hf Hf O O O O O O Hf Hf O Ti Ho O O O O O O Ti O O Ti O O Ti Ti O Ho Ti O O O O", "tags": "00010100001101010001111001111001111101100101001000011001000111011110001111212111112121212121211111221211212122221112212222211211122122121222122211111111111111111111111", "positions_angstrom": [[9.522, 5.212, 6.475], [1.116, 10.161, 7.686], [8.882, 2.516, 6.468], [2.913, 10.304, 12.48], [2.77, 6.05, 5.643], [3.479, 5.683, 15.05], [8.828, 3.955, 5.691], [6.67, 3.954, 9.041], [2.35, 8.626, 5.761], [1.227, 9.735, 6.096], [9.719, 6.026, 12.724], [6.447, 1.645, 18.395], [7.623, 1.512, 6.201], [4.694, 8.363, 10.078], [9.323, 7.994, 6.415], [3.385, 4.447, 9.228], [2.025, 3.406, 5.38], [4.542, 7.228, 8.926], [2.175, 1.933, 7.431], [3.27, 0.758, 11.209], [8.735, 1.327, 10.522], [0.448, 1.774, 9.234], [2.955, 2.251, 11.692], [5.944, 7.46, 8.107], [6.15, 8.318, 6.727], [4.811, 0.406, 10.86], [8.548, 5.141, 13.446], [9.89, 7.962, 9.537], [2.549, 0.392, 9.805], [8.635, 5.38, 7.843], [1.447, 2.0, 5.974], [7.068, 9.716, 10.572], [6.279, 2.515, 11.031], [3.912, 9.399, 13.411], [9.925, 2.431, 10.3], [1.837, 3.428, 11.624], [1.71, 0.561, 5.253], [4.254, 3.103, 9.438], [5.228, 8.946, 12.515], [3.375, 7.465, 6.211], [9.518, 6.581, 5.633], [6.583, 3.243, 12.442], [7.717, 8.217, 6.307], [4.272, 5.775, 9.574], [3.365, 7.484, 7.836], [2.111, 4.739, 6.356], [9.895, 7.359, 11.793], [8.258, 4.146, 8.818], [6.875, 0.624, 7.368], [3.033, 4.495, 7.652], [9.944, 7.774, 7.921], [0.229, 1.283, 14.665], [0.371, 2.712, 11.593], [5.924, 9.937, 6.82], [8.842, 2.826, 8.066], [9.721, 9.544, 9.867], [4.935, 7.755, 5.756], [0.576, 4.932, 6.855], [10.242, 9.147, 5.727], [0.576, 7.425, 10.576], [8.364, 10.402, 9.832], [5.795, 2.682, 9.501], [5.98, 1.523, 8.36], [8.737, 7.307, 10.562], [5.517, 9.444, 10.971], [9.21, 3.918, 10.124], [7.55, 4.566, 12.326], [1.67, 0.915, 8.583], [10.326, 1.927, 6.096], [8.086, 10.448, 8.213], [2.142, 4.3, 10.267], [9.987, 8.584, 12.814], [4.202, 8.132, 16.288], [1.433, 8.032, 16.878], [1.41, 4.569, 23.742], [8.729, 1.852, 14.777], [8.415, 6.014, 22.212], [8.242, 0.912, 20.083], [1.586, 8.751, 19.6], [10.162, 5.033, 19.348], [9.319, 8.099, 16.034], [10.152, 10.07, 18.51], [6.658, 2.178, 21.736], [9.982, 8.58, 19.834], [1.403, 2.125, 23.68], [8.423, 10.367, 15.05], [3.158, 3.421, 23.319], [9.579, 5.204, 17.286], [6.66, 3.428, 23.323], [10.251, 7.067, 18.66], [4.913, 9.819, 23.739], [2.986, 4.188, 19.781], [10.156, 7.421, 21.722], [3.562, 9.081, 20.022], [1.509, 5.707, 20.142], [5.345, 8.385, 19.386], [7.052, 2.874, 19.776], [4.925, 3.03, 17.663], [6.663, 10.148, 21.926], [8.416, 9.826, 23.737], [10.423, 1.688, 19.343], [3.163, 4.892, 21.927], [4.88, 0.209, 20.193], [6.591, 10.168, 19.214], [10.159, 10.147, 21.915], [4.898, 5.876, 20.123], [3.158, 2.171, 21.731], [3.339, 4.201, 17.876], [4.913, 0.762, 22.217], [10.163, 8.674, 23.305], [1.41, 0.759, 22.204], [10.151, 2.175, 21.725], [4.805, 3.147, 19.725], [8.179, 2.91, 16.297], [6.998, 6.799, 17.331], [8.411, 2.133, 23.688], [4.913, 6.01, 22.216], [8.39, 5.911, 20.127], [3.164, 8.673, 23.309], [6.673, 7.426, 21.73], [3.166, 7.419, 21.726], [3.165, 10.144, 21.918], [4.907, 4.571, 23.747], [2.004, 10.215, 15.941], [6.098, 9.859, 17.184], [1.412, 7.378, 23.675], [6.672, 4.414, 18.409], [1.892, 1.791, 15.833], [7.602, 4.806, 16.603], [8.422, 7.382, 23.687], [6.662, 4.898, 21.933], [4.589, 10.166, 14.682], [8.41, 0.766, 22.21], [1.412, 6.005, 22.208], [6.58, 6.718, 19.348], [4.906, 2.128, 23.693], [1.068, 3.656, 15.769], [4.918, 7.378, 23.685], [8.412, 4.576, 23.744], [10.161, 4.892, 21.923], [1.386, 0.784, 20.211], [6.668, 8.676, 23.315], [10.158, 3.422, 23.315], [1.414, 9.819, 23.73], [1.468, 9.868, 17.828], [10.485, 9.544, 14.636], [9.005, 3.323, 19.425], [3.345, 2.715, 14.765], [7.944, 8.632, 19.503], [3.302, 9.844, 18.189], [5.211, 3.87, 13.033], [2.892, 8.238, 13.934], [0.763, 4.658, 14.406], [0.84, 6.341, 15.173], [1.06, 1.356, 17.628], [4.355, 4.127, 14.605], [1.865, 4.349, 12.95], [7.337, 2.206, 13.42], [4.338, 10.096, 16.528], [2.83, 7.302, 15.517], [9.506, 3.948, 14.077], [7.191, 8.472, 15.844], [10.407, 6.911, 16.755], [1.066, 3.414, 19.407], [7.803, 5.837, 14.732], [3.966, 1.432, 16.864], [5.648, 4.035, 15.97]]}, "structure_after_r2SCAN": {"cell_angstrom": [10.5, 10.5, 29.0], "elements": "Si O Si O O O O O O Si O O O O Si Si O Si O Si O O O O Si O Si Si O O Si O O Si Si Si O O O Si O Si O O O Si Si Si Si O O O O O O O O O O O Si Si O O Si O O Si O O O O O O O Hf Hf O O Hf O O O Hf O O Hf O Hf O O Hf O Hf O O Hf Hf O O Hf O O Hf O O O O Hf Hf Hf O O O O O Hf O Hf O O O O O O O O Hf Hf O O O Hf Hf Hf O O O O O O Hf Hf O Ti Ho O O O O O O Ti O O Ti O O Ti Ti O Ho Ti O O O O", "tags": "00010100001101010001111001111001111101100101001000011001000111011110001111212111112121212121211111221211212122221112212222211211122122121222122211111111111111111111111", "positions_angstrom": [[9.522, 5.212, 6.475], [1.116, 10.161, 7.686], [8.882, 2.516, 6.468], [2.91, 10.1, 12.426], [2.77, 6.05, 5.643], [3.535, 5.367, 15.032], [8.828, 3.955, 5.691], [6.67, 3.954, 9.041], [2.35, 8.626, 5.761], [1.227, 9.735, 6.096], [9.754, 5.77, 12.588], [6.569, 1.224, 18.265], [7.623, 1.512, 6.201], [4.674, 8.369, 10.052], [9.323, 7.994, 6.415], [3.389, 4.439, 9.228], [2.025, 3.406, 5.38], [4.542, 7.228, 8.926], [2.175, 1.933, 7.431], [3.262, 0.613, 11.194], [8.768, 1.288, 10.523], [0.467, 1.779, 9.239], [2.924, 2.101, 11.664], [5.944, 7.46, 8.107], [6.15, 8.318, 6.727], [4.823, 0.337, 10.894], [8.624, 4.927, 13.394], [9.885, 7.914, 9.53], [2.562, 0.319, 9.764], [8.635, 5.38, 7.843], [1.447, 2.0, 5.974], [7.09, 9.667, 10.558], [6.332, 2.384, 10.967], [3.92, 9.173, 13.336], [9.927, 2.418, 10.296], [1.866, 3.322, 11.6], [1.71, 0.561, 5.253], [4.268, 3.106, 9.445], [5.276, 8.802, 12.472], [3.375, 7.465, 6.211], [9.518, 6.581, 5.633], [6.61, 3.038, 12.411], [7.717, 8.217, 6.307], [4.26, 5.776, 9.576], [3.365, 7.484, 7.836], [2.111, 4.739, 6.356], [9.898, 7.137, 11.715], [8.258, 4.146, 8.818], [6.875, 0.624, 7.368], [3.033, 4.495, 7.652], [9.944, 7.774, 7.921], [0.261, 0.991, 14.544], [0.364, 2.685, 11.597], [5.924, 9.937, 6.82], [8.842, 2.826, 8.066], [9.716, 9.488, 9.886], [4.935, 7.755, 5.756], [0.576, 4.932, 6.855], [10.242, 9.147, 5.727], [0.574, 7.308, 10.514], [8.377, 10.37, 9.827], [5.802, 2.674, 9.484], [5.98, 1.523, 8.36], [8.732, 7.19, 10.5], [5.547, 9.388, 10.963], [9.219, 3.903, 10.114], [7.58, 4.35, 12.328], [1.67, 0.915, 8.583], [10.326, 1.927, 6.096], [8.086, 10.448, 8.213], [2.154, 4.24, 10.274], [9.952, 8.32, 12.778], [4.386, 7.803, 16.094], [1.651, 7.556, 16.851], [1.541, 4.101, 23.598], [8.758, 1.511, 14.673], [8.546, 5.546, 22.068], [8.359, 0.473, 19.947], [1.71, 8.339, 19.505], [10.297, 4.625, 19.218], [9.486, 7.823, 16.006], [10.287, 9.675, 18.372], [6.79, 1.71, 21.592], [10.141, 8.212, 19.74], [1.535, 1.657, 23.535], [8.46, 10.041, 14.937], [3.29, 2.953, 23.174], [9.695, 4.841, 17.164], [6.791, 2.96, 23.179], [10.368, 6.675, 18.586], [5.044, 9.351, 23.595], [3.196, 3.866, 19.597], [10.288, 6.953, 21.577], [3.685, 8.649, 19.866], [1.647, 5.318, 20.004], [5.474, 7.944, 19.236], [7.19, 2.443, 19.638], [5.068, 2.608, 17.507], [6.794, 9.68, 21.781], [8.547, 9.358, 23.592], [10.593, 1.321, 19.224], [3.294, 4.424, 21.783], [5.012, -0.231, 20.044], [6.739, 9.729, 19.088], [10.291, 9.679, 21.771], [4.978, 5.43, 19.966], [3.289, 1.703, 21.587], [3.512, 3.814, 17.692], [5.044, 0.294, 22.072], [10.294, 8.206, 23.161], [1.542, 0.291, 22.06], [10.283, 1.707, 21.581], [4.933, 2.734, 19.572], [8.28, 2.522, 16.233], [7.138, 6.406, 17.238], [8.542, 1.665, 23.544], [5.044, 5.542, 22.071], [8.504, 5.459, 19.992], [3.296, 8.205, 23.165], [6.804, 6.958, 21.586], [3.298, 6.951, 21.582], [3.296, 9.676, 21.774], [5.038, 4.103, 23.603], [1.896, 9.799, 15.82], [6.305, 9.42, 17.05], [1.544, 6.91, 23.53], [6.818, 4.004, 18.281], [1.977, 1.403, 15.7], [7.73, 4.43, 16.494], [8.554, 6.914, 23.543], [6.793, 4.43, 21.789], [4.538, 9.954, 14.618], [8.542, 0.298, 22.066], [1.543, 5.537, 22.064], [6.712, 6.291, 19.234], [5.037, 1.66, 23.548], [1.163, 3.262, 15.747], [5.049, 6.91, 23.541], [8.544, 4.108, 23.599], [10.293, 4.424, 21.778], [1.521, 0.332, 20.064], [6.799, 8.208, 23.171], [10.29, 2.954, 23.17], [1.545, 9.351, 23.585], [1.581, 9.518, 17.707], [10.486, 9.275, 14.554], [9.146, 2.905, 19.302], [3.44, 2.378, 14.698], [8.086, 8.198, 19.4], [3.431, 9.402, 18.025], [5.22, 3.662, 12.956], [2.973, 7.939, 13.812], [0.831, 4.309, 14.413], [0.891, 6.002, 15.08], [1.247, 0.983, 17.53], [4.411, 3.823, 14.555], [1.977, 4.16, 12.972], [7.337, 1.965, 13.367], [4.554, 9.712, 16.447], [2.934, 7.01, 15.414], [9.533, 3.724, 14.068], [7.368, 7.985, 15.724], [10.553, 6.572, 16.696], [1.222, 3.031, 19.264], [7.898, 5.663, 14.679], [4.068, 1.017, 16.769], [5.78, 3.675, 15.84]]}, "notes_on_the_results": {"known_limit": "Where our DFT code holds a lanthanide's 4f shell in the core, it uses pslibrary's PAW files with an added f projector. That projector was set by agreement with VASP, so a repeat in VASP isn't wholly independent. "}, "run_times": ["melt and quench of 2 cells with the learned potential PET-MAD, 64 runs (167 atoms): 1,998 to 6,622 s each on 4 vCPUs (AMD EPYC, Intel Xeon).", "r²SCAN relaxation in our DFT code, 128 runs (167 atoms): 124 to 1,223 s each on 16 vCPUs (AMD EPYC, Intel Xeon).", "HSE06 single point in our DFT code, 4 runs (167 atoms): 518 to 1,206 s each on 16 vCPUs (AMD EPYC, Intel Xeon)."]}